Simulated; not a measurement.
{"formula": "CdInVF6", "space_group": "C2", "property": "magnetic ground state among collinear orders", "method": {"name": "r²SCAN+U (U = 1 eV on V)", "program": "dft", "known_error": "On oxides and halides with a U in our tests, it told rightly whether a magnet has a net moment or is an antiferromagnet in 158 of 184, missed measured ordered moments by 0.3 μB on average, and gave an order to 10 of 11 that really have none. Its competing phases and elements may have used any of our builds. Put on one zero, their energies agreed within 0.13 meV per atom in nine of ten, but about one magnetic run in fifty ended in another state."}, "notes": ["The moments are spins alone, and a site's is that within a sphere whose radius is about 0.4 of its atom's shortest bond.", "The crystal's structure is within 0.1 Å of space group P312.", "In our tests on five chlorides and bromides, the gap in r²SCAN with a U was up to 1.5 eV too narrow. We have tested no fluoride, whose gap may be several eV too narrow.", "With a U, an order of the d orbitals can distort a crystal far more than it really does."], "caution": "Some of these results are doubtful; see the notes after them.", "structure": {"cell": {"a": 5.666, "b": 9.898, "c": 5.575, "beta": 90.08}, "sites": [["Cd", "2a", 0, 0, 0], ["In", "2b", 0, 0.3312, 0.5], ["V", "2a", 0, 0.6682, 0], ["F", "4c", 0.1178, 0.8163, 0.1995], ["F", "4c", 0.1604, 0.5347, 0.1969], ["F", "4c", 0.2104, 0.159, 0.1915]], "relaxed_in": "r²SCAN+U (U = 1 eV on V)", "starting_structure": "a calculated one from the Alexandria database"}, "values": {"magnetic_order": "ferromagnetic", "kind_of_order_is_decided_in_this_method": false, "net_moment_μB_per_formula_unit": 2.0, "magnetisation_T": 0.15, "site_moments_μB": {"V": 1.55}, "list_of_orders": [{"order": "parallel spins", "energy_meV_per_magnetic_atom": 0}, {"order": "spins opposed in all of the V–V pairs at 5.58 Å, none at 5.67 Å and all at 5.70 Å", "energy_meV_per_magnetic_atom": 0.0}, {"order": "spins opposed in none of the V–V pairs at 5.58 Å, none at 5.67 Å and all at 5.70 Å", "energy_meV_per_magnetic_atom": 0.1}, {"order": "spins opposed in none of the V–V pairs at 5.58 Å, all at 5.67 Å and half at 5.70 Å", "energy_meV_per_magnetic_atom": 0.1}]}, "ground_state": {"method": "r²SCAN+U", "program": "dft", "energy_above_hull_meV_per_atom": 68}, "notes_on_the_results": {"notes": ["By their coarse meshes of k-points, the list's energies can be several meV off.", "The lowest orders that were compared lie within 1 meV per magnetic atom of each other, so in this method the crystal would order only below about 10 K, if at all, unless other pairs of spins couple more strongly.", "The crystal's relaxation began in space group P312 with 9 atoms in the primitive cell, and didn't keep that symmetry.", "The magnetic order is undecided, since the lowest states are too close to rank with confidence. One of them has opposed spins and no net moment, and the values are for another.", "This is the lowest state found from seven collinear starts. The list's distances and energies, per V, are from rougher runs with fewer k-points, on the structure relaxed from parallel spins. With the full k-points, and relaxed only where that promised a gain, the best other state lies within 0.1 meV per V of it. The gap depends on the order: in r²SCAN+U and on the same k-points, another state, with opposed spins and no net moment, has a gap that is 0.12 eV wider. The list leaves out further states, from +0.1 up.", "The electrons with a U may settle in several states, and this is the lowest that a search found in this cell. The orbitals with a U have less symmetry than the starting structure, and the atoms were free to follow. A run that starts from free atoms' orbitals, with high parallel spins, ends instead in a metal. That lies 47 meV per atom above the lowest state that a search of the orbitals finds, with both on a starting guess that a learned potential had relaxed and DFT hadn't."]}}